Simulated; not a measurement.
{"formula": "NbFeAl", "space_group": "Imma", "property": "Bader charges", "method": {"name": "r²SCAN, with Bader's analysis of the density", "program": "our DFT code", "known_error": "In our tests on over 100 crystals, our DFT code's and VASP's mean charges of an element differed by 0.01 e in the median, and by about 0.3 e at most, in perchlorates, where our DFT code's match a calculation with all the electrons."}, "notes": ["Sites are numbered by element in the order of the structure's list, and are given only where an element's atoms differ by 0.05 e or more.", "A range is over the atoms of one site, which the magnetic order or its distortion makes unlike.", "A Bader charge is not an oxidation state: in a salt it's usually smaller, and in an alloy it also counts how the atoms share the space.", "Our own script averages the atoms' charges, and gives any maximum of the density on a bond between two like atoms of a non-metal or metalloid to those atoms.", "Electrons between the atoms, as in an electride, count as an atom's unless the density has a maximum there.", "The remaining notes are on the crystal's structure and ground state.", "r²SCAN can give a metal moments that are too large, or that the real one lacks, and can choose the wrong order."], "caution": "The crystal's structure or ground state is in some doubt; see the notes after the results.", "structure": {"cell": {"a": 4.893, "b": 5.069, "c": 7.03}, "sites": [["Nb", "4e", 0, 0.25, 0.6277], ["Fe", "4c", 0.25, 0.25, 0.25], ["Al", "4a", 0, 0, 0]], "relaxed_in": "r²SCAN", "starting_structure": "a calculated one from the Alexandria database"}, "values": {"mean_charges_e": {"Nb": 0.61, "Fe": -1.58, "Al": 0.97}, "charges_of_unlike_sites_e": {"Al": {"from": 0.94, "to": 1.0}}, "mean_basin_volumes_Å3": {"Nb": 16.4, "Fe": 17.9, "Al": 9.3}}, "ground_state": {"method": "r²SCAN", "program": "our DFT code", "energy_above_hull_meV_per_atom": 0, "magnetic_order": "antiferromagnetic"}, "notes_on_the_results": {"notes": ["The remaining notes are on the crystal's structure and ground state.", "In its magnetic order, a distortion shifts atoms by up to 0.02 Å, which is averaged out in the structure that is given."]}, "run_times": {"this_property": ["Our DFT code, r²SCAN single point with Bader charges (24 atoms, 256 k-points, spin-polarised): 98 s on 16 vCPUs (AMD EPYC)."]}}